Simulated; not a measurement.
{"formula": "CaSc2MgAu4", "space_group": "R-3m", "property": "Mössbauer parameters", "of": {"nucleus": "197Au"}, "method": {"name": "r²SCAN", "program": "dft", "known_error": "Those of linear gold(I) were 11 to 38% too small, and those of square-planar gold(III) up to 1.9 mm/s off, most of all where the measured one is near zero."}, "notes": ["Spin–orbit coupling is left out, which can move the gradients at and beside Au. In our tests it moved some heavy elements' by next to nothing, and Bi's in Bi₂Se₃ by over half.", "The line was fitted to shifts from −1.47 to +2.45 mm/s, so one outside that range may be further off."], "caution": "Some of these results are doubtful; see the notes after them.", "structure": {"cell": {"a": 4.752, "c": 24.378}, "sites": [["Ca", "3a", 0, 0, 0], ["Sc", "6c", 0, 0, 0.245], ["Mg", "3b", 0, 0, 0.5], ["Au", "6c", 0, 0, 0.1269], ["Au", "6c", 0, 0, 0.3872]], "relaxed_in": "r²SCAN", "starting_structure": "a calculated one from the Alexandria database"}, "values": {"sites": {"Au1": {"isomer_shift_mm_per_s": null, "quadrupole_splitting_mm_per_s": 0.22, "Vzz_1e21_V_per_m2": 2.07, "asymmetry": 0, "Vzz_axis": "along c (along its bonds to Ca and Sc)"}, "Au2": {"isomer_shift_mm_per_s": null, "quadrupole_splitting_mm_per_s": -0.73, "Vzz_1e21_V_per_m2": -6.91, "asymmetry": 0, "Vzz_axis": "along c (towards a neighbouring Mg)"}}}, "ground_state": {"method": "r²SCAN", "program": "dft", "energy_above_hull_meV_per_atom": 50, "magnetic_order": "none"}, "notes_on_the_results": {"notes": ["The parameters are for atoms at rest. Velocities are for the γ ray of 77.3 keV. The splitting has the sign of eQVzz, for the ground level's tabulated quadrupole moment Q of +547 mb (Stone, IAEA, INDC(NDS)-0833, 2021). A site's number counts its element's sites in the structure's order.", "At Au1 the isomer shift comes out as +5.03 mm/s.", "At Au1, a coarser mesh of k-points changes the quadrupole splitting by 0.02 mm/s.", "At Au2 the isomer shift comes out as +6.43 mm/s.", "By Löwdin's projections in the DFT code, Au1's d orbitals hold 9.67 electrons, and dxy + dx²−y² − (dxz + dyz)/2 − dz² is +0.01, with z along the axis of Vzz; Au2's d orbitals hold 9.67 electrons, and dxy + dx²−y² − (dxz + dyz)/2 − dz² is −0.04, with z along the axis of Vzz. These counts move charge from anions to cations, so they compare only between sites with like neighbours, and to about 0.03 electron. A positive imbalance makes Vzz more positive, but uneven p orbitals, which aren't counted, often outweigh it.", "The isomer shift is against a source in Pt, from the density at the nucleus by a straight line that is fitted to the measured shifts of 12 sites. It misses those by nearly a fifth of their range, so the shift isn't given as a value."]}, "run_times": {"this_property": ["r²SCAN single point with electric field gradients (8 atoms, 2,916 k-points): 2.1 min on 4 vCPUs (Intel Xeon).", "r²SCAN single point with electric field gradients on a coarser k-mesh as a check (8 atoms, 1,323 k-points): 55 s on 4 vCPUs (Intel Xeon).", "r²SCAN single point (8 atoms, 578 k-points): 24 s on 4 vCPUs (AMD EPYC).", "Together these used 14 vCPU-minutes."]}}